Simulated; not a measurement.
{"formula": "ThTa2O7", "space_group": "C2/m", "property": "Seebeck coefficient against doping and temperature", "of": {"carriers": "electrons"}, "method": {"name": "Boltzmann equation at a constant relaxation time, on r²SCAN's bands with spin–orbit coupling", "program": "The DFT code and BoltzTraP2 26.3.1", "known_error": "In our only tests with gaps over 1 eV in r²SCAN, on three oxides and TiCoSb, whose gaps reach 2.2 eV, it fell short of all 14 measured coefficients, typically by a third. Our checks add no k-points between the lines that a note describes, so a value can occasionally be off by several times what they show, above all where many bands cross near an edge, as in a supercell."}, "notes": ["Each mass is that of one parabolic band with as many electrons and the same conductivity or Seebeck coefficient.", "While one sign of carrier conducts, the coefficient depends on how the relaxation time changes with energy, and not on its length. The second set of values has scattering in proportion to the density of states, which in doped crystals missed measurements by more, nearly always falling short, and sometimes had the wrong sign.", "The highest power factor is sought among the dopings of 10¹⁷ to 10²¹ per cm³ that give the coefficient the carriers' own sign, and leave the Fermi level within 0.5 eV of the gap.", "Doping only moves the Fermi level in the static crystal's bands, which is crude at 10²¹ per cm³. Phonon drag and polarons are left out, and whether the crystal can be so doped or so heated isn't calculated.", "The remaining notes are on the crystal's structure and ground state.", "In a wide-gap oxide of Ti, V, Nb, Ta, Mo or W, the gap in r²SCAN is typically 0 to 15% below the measured edge of absorption, by our tests."], "caution": "Some of these results are doubtful; see the notes after them.", "values": {"net_doping_per_cm3": [1e+18, 1e+19, 1e+20, 1e+21], "seebeck_coefficient_microvolt_per_K": {"300 K": [-569, -371, -177, -29], "600 K": [-633, -435, -237, -61], "900 K": [-671, -472, -274, -92]}, "seebeck_coefficient_with_scattering_by_density_of_states_microvolt_per_K": {"300 K": [-552, -354, -167, -22], "600 K": [-621, -422, -226, -39], "900 K": [-652, -454, -256, -57]}, "seebeck_coefficient_by_axis_microvolt_per_K": {"best conducting": {"300 K": [-570, -372, -178, -33], "600 K": [-636, -437, -240, -65], "900 K": [-674, -476, -278, -96]}, "second": {"300 K": [-567, -369, -175, -14], "600 K": [-626, -428, -229, -37], "900 K": [-656, -458, -259, -66]}, "third": {"300 K": [-510, -312, -120, -27], "600 K": [-588, -390, -199, -156], "900 K": [-679, -481, -294, -195]}}, "conductivity_over_relaxation_time_1e18_per_ohm_m_s": {"300 K": [0.029, 0.29, 2.9, 25], "600 K": [0.028, 0.28, 2.8, 24], "900 K": [0.026, 0.26, 2.6, 23]}, "conductivity_over_relaxation_time_by_axis_1e18_per_ohm_m_s": {"best conducting": {"300 K": [0.068, 0.67, 6.7, 61], "600 K": [0.065, 0.65, 6.5, 60], "900 K": [0.063, 0.63, 6.2, 57]}, "second": {"300 K": [0.019, 0.19, 1.9, 15], "600 K": [0.018, 0.18, 1.8, 13], "900 K": [0.016, 0.16, 1.6, 12]}, "third": {"300 K": [0.00069, 0.0067, 0.051, 0.18], "600 K": [0.00042, 0.0041, 0.037, 0.26], "900 K": [0.00036, 0.0036, 0.034, 0.38]}}, "fermi_level_above_the_conduction_band_bottom_eV": {"300 K": [-0.11, -0.05, 0.02, 0.23], "600 K": [-0.27, -0.15, -0.02, 0.23], "900 K": [-0.44, -0.26, -0.07, 0.21]}, "conductivity_mass_in_electron_masses": {"300 K": [0.97, 0.97, 0.98, 1.1], "600 K": [1.0, 1.0, 1.0, 1.2], "900 K": [1.1, 1.1, 1.1, 1.2]}, "seebeck_mass_in_electron_masses": {"300 K": [1.8, 1.8, 1.7, 0.98], "600 K": [1.5, 1.5, 1.4, 1.0], "900 K": [1.3, 1.3, 1.3, 1.1]}, "highest_power_factor_over_relaxation_time_1e10_W_per_m_K2_s": {"300 K": 9.0, "600 K": 18, "900 K": 25}, "doping_at_that_power_factor_per_cm3": {"300 K": 1e+20, "600 K": 2e+20, "900 K": 3e+20}, "seebeck_coefficient_at_that_power_factor_microvolt_per_K": {"300 K": -164, "600 K": -170, "900 K": -171}, "gap_of_these_bands_eV": 3.21}, "structure": {"cell": {"a": 15.49, "b": 3.887, "c": 8.354, "beta": 96.01}, "sites": [["Th", "4i", 0.1877, 0, 0.1671], ["Ta", "4i", 0.3918, 0, 0.5198], ["Ta", "4i", 0.4289, 0, 0.1334], ["O", "4i", 0.0855, 0, 0.8891], ["O", "4i", 0.1069, 0, 0.4347], ["O", "4i", 0.3032, 0, 0.6651], ["O", "4i", 0.3051, 0, 0.0027], ["O", "4i", 0.3326, 0, 0.3073], ["O", "4i", 0.4435, 0, 0.8916], ["O", "4i", 0.4875, 0, 0.3587]], "relaxed_in": "r²SCAN", "starting_structure": "a calculated one from the Materials Project"}, "ground_state": {"method": "r²SCAN", "program": "dft", "energy_above_hull_meV_per_atom": 0, "magnetic_order": "none"}, "notes_on_the_results": {"notes": ["The bands have a gap of 3.21 eV, against a gap of 3.22 eV without spin–orbit coupling. r²SCAN puts empty f bands too low and filled ones too high, so these results would be unreliable if the narrow f bands of Th lay near a band edge, which this calculation doesn't tell.", "Within 0.3 eV of their bottom, the conduction bands have minima at the zone-boundary point k = (1, 0, 0) (one valley). Here k is in the reciprocal axes of the conventional cell. Valleys with a barrier of under 15 meV between them count as one. Where two bands cross, the interpolation can make the crossing look like a valley.", "The sums count the calculated bands' states within 1.2 eV of the band edges, with BoltzTraP2's limit on the Fermi function's argument (fd._FD_XMAX) set to 60. For the second set, our script finds the mean squared velocity at each energy in bins of 0.005 meV, on up to eight randomly shifted k-meshes.", "BoltzTraP2 interpolated the bands from 696 k-points that symmetry leaves distinct, and misses further points near the edges by about 1 meV. The crystal's lattice planes lie up to 8.3 Å apart, so each k-point near a band edge was put on a line of 16 across the zone, at right angles to those planes. As a check, the sums were repeated with lines of half as many, and with a Fourier series that is smoother from one line to the next, each time with other random shifts. That changes the given tables of Seebeck coefficients and conductivities by 1% or less, with a coefficient's size taken as at least 86 μV/K and at most 500.", "The values without an axis are for grains of all orientations side by side. In so low a symmetry the axes are the conductivity's principal ones, which are found anew at each doping and temperature. It can conduct under 5% as well along the third as it does at best, so the coefficient there is of little use."]}, "run_times": {"this_property": ["r²SCAN+SOC single point with band energies, 3 runs (20 atoms, 48 k-points): from 40 s (bands at 50 k-points) to 62 s (bands at 157 k-points) on 16 vCPUs (AMD EPYC), summing to 2.4 min.", "r²SCAN+SOC single point with band energies, 2 runs (20 atoms, 48 k-points, bands at 233 k-points): 2.6 to 4.3 min each on 16 vCPUs (Intel Xeon).", "BoltzTraP2, band interpolation and Boltzmann transport, 3 runs (20 atoms, 14 bands): from 16 s to 26 s (both of those: 696 irreducible k-points) on 4 vCPUs (AMD EPYC), summing to 59 s.", "BoltzTraP2, band interpolation and search for valleys (20 atoms, 14 bands, 236 irreducible k-points): 3 s on 4 vCPUs (AMD EPYC).", "Together these used 2.5 vCPU-hours."]}}